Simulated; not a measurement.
{"formula": "Sr5Sb4", "space_group": "Cmce", "property": "relaxed structure and formation energy", "method": {"name": "r²SCAN+rVV10", "program": "dft", "known_error": "On compounds with a large volume per atom in our tests, it missed measured formation enthalpies by 0.06 eV per atom and volumes by 1.7% on average. Its competing phases and elements may have used one too. Put on one zero, their energies agreed within 0.13 meV per atom in nine of ten, but about one magnetic run in fifty ended in another state."}, "notes": ["A learned potential took the relaxation's first steps, and DFT finished it. No distortion of lower symmetry was looked for, except any that an order of spins or orbitals brings, so the crystal may be unstable against one.", "The values with spin–orbit coupling rest on a further run, with no atom moved. All the others leave it out.", "The hull is built from a list of measured and predicted phases of these elements, in the same method. Most of those were relaxed by a learned potential and then loosely by DFT, which in a few left the potential's cell as it was.", "A label such as Sr1 counts that element's sites, in the structure's order.", "Our list of phases has no other structure of this formula, so none was compared."], "caution": "Some of these results are doubtful; see the notes after them.", "values": {"formation_energy_eV_per_atom": -1.254, "energy_above_hull_meV_per_atom": 0, "cohesive_energy_eV_per_atom": 3.58, "band_gap_eV": 0.29, "gap_is_direct": false, "least_direct_gap_eV": 0.69, "density_g_per_cm3": 4.84, "volume_Å3_per_atom": 35.25, "magnetic_order": "none", "formation_energy_with_spin_orbit_eV_per_atom": -1.255, "band_gap_with_spin_orbit_eV": 0.28, "least_direct_gap_with_spin_orbit_eV": 0.63, "dimensions_of_bonding": 3, "is_polar": false, "nearest_neighbours_Å": {"Sb–Sb": 2.89, "Sr–Sb": 3.31}, "neighbours": {"Sr1": "6 Sb (2 at 3.37 and 4 at 3.45 Å) and 8 Sr (4 at 4.05 and 4 at 4.09 Å)", "Sr2": "6 Sb at 3.31 to 3.62 Å and 4 Sr at 3.83 to 4.09 Å", "Sb1": "7 Sr at 3.31 to 3.37 Å", "Sb2": "1 Sb at 2.89 Å and 8 Sr at 3.45 to 3.62 Å"}, "lowest_mixture_of_other_formulas": [{"formula": "Sr4Sb3", "space_group": "Pbam", "share_of_atoms": 0.778, "formation_energy_eV_per_atom": -1.261, "structure_is_from": "OQMD"}, {"formula": "SrSb", "space_group": "P-62m", "share_of_atoms": 0.222, "formation_energy_eV_per_atom": -1.161, "structure_is_by_analogy": true}], "energy_above_that_mixture_meV_per_atom": -15}, "structure": {"cell": {"a": 17.02, "b": 8.624, "c": 8.646}, "sites": [["Sr", "4a", 0, 0, 0], ["Sr", "16g", 0.1462, 0.1689, 0.3351], ["Sb", "8d", 0.1981, 0, 0], ["Sb", "8f", 0, 0.1181, 0.6183]], "relaxed_in": "r²SCAN+rVV10", "before_relaxation": {"source": "a guess, made by putting other elements into another crystal's structure, and relaxing or resizing it with learned potentials", "space_group": "Cmce", "cell": {"a": 17.083, "b": 8.67, "c": 8.698}, "sites": [["Sr", "4a", 0, 0, 0], ["Sr", "16g", 0.1458, 0.1699, 0.3351], ["Sb", "8d", 0.1979, 0, 0], ["Sb", "8f", 0, 0.1183, 0.619]]}}, "notes_on_the_results": {"notes": ["With a gap as narrow as this crystal's, r²SCAN+rVV10 can put the wrong valley lowest, as it does in Ge.", "The formation energy is relative to fcc Sr (ferromagnetic in r²SCAN+rVV10, unlike the real metal; the moments lower it by about 8 meV per atom) and rhombohedral Sb.", "The relaxed crystal is itself among the listed phases, one built by analogy with a form of Ba₅Sb₄.", "No moments survive from a start with parallel spins.", "The band gap is indirect, from the zone-boundary point k = (1, 0, 0) to a point near k = (0, 0, 0.46). The least direct gap lies at a point near k = (0, 0.27, 0.2). Here k is in the reciprocal axes of the conventional cell.", "In r²SCAN+rVV10, a gap as narrow as this crystal's is often half the real one, or less."]}, "run_times": {"relaxation_and_ground_state": ["The learned potential PET-MAD, first guess at the structure, which DFT may not use (18 atoms): 9 s on 4 vCPUs (Intel Xeon).", "r²SCAN+rVV10 single point, 2 runs (18 atoms, 3×3×3 k-mesh, spin-polarised): 11 s and 12 s (light settings) on 16 vCPUs (AMD EPYC).", "r²SCAN+rVV10 single point, 2 runs (18 atoms, 3×3×3 k-mesh): 13 s (light settings) and 18 s on 4 vCPUs (AMD EPYC).", "r²SCAN+rVV10 relaxation, 2 runs (18 atoms): 13 s (72 k-points, 2 steps) and 22 s (36 k-points, 6 steps) on 16 vCPUs (AMD EPYC).", "r²SCAN+rVV10 single point with band energies, 4 runs (18 atoms, 36 k-points): from 10 s (bands at 12 k-points) to 33 s (bands at 64 k-points) on 16 vCPUs (AMD EPYC), summing to 80 s.", "r²SCAN+rVV10+SOC single point with band energies (18 atoms, 3×3×3 k-mesh, bands at 13 k-points): 26 s on 16 vCPUs (AMD EPYC).", "Together these used 46 vCPU-minutes."]}}